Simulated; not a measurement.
{"formula": "Rb2SiTe3", "space_group": "C2/m", "property": "orbital make-up of the electronic states", "method": {"name": "r²SCAN+rVV10, with Löwdin's projections of the states", "program": "our DFT code", "known_error": "In our tests on 61 crystals, our DFT code and VASP agreed within 0.05 eV on a centre and 1 point on a share nine times in ten, but another choice of orbitals often changes a share by 10 to 60% of itself, and typically moves a centre by 0.1 eV, or by 0.3 for an early metal's d and 0.7 for a metal's p."}, "notes": ["Our DFT code projects the states on free atoms' orbitals, made orthogonal by Löwdin's method, and our own script averages over energy, so counts and shares are approximate.", "A shell's centre is the mean energy of the middle 80% of its filled states, over all its element's atoms, and its marks are the means around their 10% and 90% points. Its count includes its share of the bonds, so a formally empty shell has one too.", "Energies are from the valence-band top, and states are counted down to −17 eV. A shell may have gaps between its marks, so its centre is a mean and needn't be a level. Weight in a distant band can pull a mark far out, and the centre too.", "The shares of the highest filled and the lowest empty state are means over any states that are degenerate with them. Those within 0.3 eV can differ, since a flatter band nearby can outweigh that state.", "These states are calculated without spin–orbit coupling, which would split Rb 4p and Te 5p.", "The remaining notes are on the crystal's structure and ground state.", "Without spin–orbit coupling, a narrow gap in r²SCAN+rVV10 of a compound of Sb, Te, Hg or Tl can be too wide as well as too narrow."], "caution": "Some of these results are doubtful; see the notes after them.", "values": {"filled_shells": {"Rb 4p": {"electrons_per_atom": 6.0, "centre_eV": -10.97, "lower_mark_eV": -11.2, "upper_mark_eV": -10.7}, "Si 3p": {"electrons_per_atom": 2.5, "centre_eV": null, "lower_mark_eV": null, "upper_mark_eV": -2.3}, "Te 5s": {"electrons_per_atom": 1.8, "centre_eV": -10.16, "lower_mark_eV": -11.9, "upper_mark_eV": -5.8}, "Te 5p": {"electrons_per_atom": 4.7, "centre_eV": -1.51, "lower_mark_eV": -4.4, "upper_mark_eV": -0.3}}, "shares_within_0.3_eV_of_the_valence_band_top_percent": {"Te 5p": 98, "the rest": 2}, "shares_within_0.3_eV_of_the_conduction_band_bottom_percent": {"Te 5p": 42, "Si 3p": 15, "the rest": 43}, "shares_of_the_highest_filled_state_percent": {"Te 5p": 99, "the rest": 1}, "shares_of_the_lowest_empty_state_percent": {"Te 5p": 38, "Si 3p": 14, "the rest": 48}}, "structure": {"cell": {"a": 14.522, "b": 7.557, "c": 10.514, "beta": 123.28}, "sites": [["Rb", "4i", 0.0907, 0, 0.3724], ["Rb", "4i", 0.3074, 0, 0.1767], ["Si", "4i", 0.3812, 0, 0.8141], ["Te", "4g", 0, 0.2498, 0], ["Te", "4i", 0.1972, 0, 0.7729], ["Te", "4i", 0.3917, 0, 0.5883]], "relaxed_in": "r²SCAN+rVV10", "starting_structure": "a calculated one from the Open Quantum Materials Database"}, "ground_state": {"method": "r²SCAN+rVV10", "program": "our DFT code", "energy_above_hull_meV_per_atom": 10, "magnetic_order": "none"}, "notes_on_the_results": {"notes": ["Part of Si 3p lies far down, among the s bands, which pull its lower mark down to −10.6 eV, and can pull its centre too, which comes out at −4.66 eV, so neither is given as a value.", "The highest energy at which Rb 4p holds most of the states is −10.50 eV, and the next band begins 0.05 eV above that.", "The rest of the states lies in shells that aren't named, such as most elements' outer s, or in no orbital, as between the atoms. At the conduction-band bottom it is so large that the named shells are a poor description. Most metals' empty p shells aren't projected on, so their neighbours' counts and shares take in part of that weight."]}, "run_times": {"this_property": ["Our DFT code, r²SCAN+rVV10 single point with density of states (12 atoms, 4×4×4 k-mesh, 9×9×9 k-mesh for the density of states): 1.7 min on 16 vCPUs (Intel Xeon)."]}}